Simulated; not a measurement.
{"formula": "C9H6Cl4N4O2", "space_group": "P-1", "property": "effective masses", "method": {"name": "r²SCAN+rVV10 without spin–orbit coupling or phonons, as the bare bands' conductivity masses, averaged over each edge's carriers at 300 K", "program": "The DFT code and BoltzTraP2 26.3.1"}, "notes": ["A carrier's mass is the harmonic mean over directions.", "The distance to the next band is the least at one k-point, among the states within 0.1 eV of the edge.", "A density-of-states mass gives the effective density of states at 300 K, and can lie under the conductivity mass where a band isn't parabolic.", "Values are capped at 50 mₑ. A heavier mass is only rough, and the interpolation's noise can make it far too light.", "Coordinates of k are in the reciprocal axes of the conventional cell."], "caution": "Some of these results are doubtful; see the notes after them.", "values": {"electron_mass_mₑ": 5.9, "electron_masses_by_direction_mₑ": {"at 5° from [1−10]": 3.9, "at 8° from [110]": 5.5, "at 4° from the normal to the ab plane": 15}, "electron_density_of_states_mass_mₑ": 4.8, "effective_density_of_conduction_states_at_300_K_per_cm3": 2.7e+20, "conduction_bottom_at": "zone-boundary point k = (0, 0.5, −0.5)", "distance_to_the_next_conduction_band_eV": 0.02, "hole_mass_mₑ": 5.8, "hole_masses_by_direction_mₑ": {"at 16° from a": 2.8, "at 10° from b": 6.7, "at 2° from the normal to the ab plane": "over 50"}, "hole_density_of_states_mass_mₑ": 5.7, "effective_density_of_valence_states_at_300_K_per_cm3": 3.5e+20, "valence_top_at": "zone-boundary point k = (0.5, −0.5, 0)", "distance_to_the_next_valence_band_eV": 0.02}, "structure": {"cell": {"a": 7.032, "b": 7.791, "c": 11.474, "alpha": 101.56, "beta": 102.42, "gamma": 95.63}, "sites": [["C", "2i", 0.0018, 0.091, 0.3527], ["C", "2i", 0.079, 0.5267, 0.7313], ["C", "2i", 0.0976, 0.5608, 0.273], ["C", "2i", 0.1419, 0.6642, 0.8485], ["C", "2i", 0.148, 0.0064, 0.1811], ["C", "2i", 0.1566, 0.0385, 0.7063], ["C", "2i", 0.1599, 0.1439, 0.8222], ["C", "2i", 0.156, 0.4854, 0.1574], ["C", "2i", 0.1545, 0.1155, 0.2965], ["H", "2i", 0.0077, 0.2653, 0.0074], ["H", "2i", 0.0067, 0.1731, 0.4417], ["H", "2i", 0.2901, 0.9413, 0.0429], ["H", "2i", 0.3157, 0.3414, 0.9688], ["H", "2i", 0.4181, 0.1097, 0.1652], ["H", "2i", 0.4298, 0.2935, 0.8492], ["O", "2i", 0.291, 0.772, 0.8843], ["O", "2i", 0.305, 0.5298, 0.1266], ["N", "2i", 0.0049, 0.3538, 0.09], ["N", "2i", 0.0074, 0.1203, 0.8739], ["N", "2i", 0.2915, 0.028, 0.1219], ["N", "2i", 0.3106, 0.273, 0.8831], ["Cl", "2i", 0.2143, 0.4966, 0.6268], ["Cl", "2i", 0.2376, 0.725, 0.3857], ["Cl", "2i", 0.3522, 0.0727, 0.6405], ["Cl", "2i", 0.3547, 0.2778, 0.3659]], "relaxed_in": "r²SCAN+rVV10", "starting_structure": "a measured one from the Crystallography Open Database"}, "ground_state": {"method": "r²SCAN+rVV10", "program": "dft", "energy_above_hull_meV_per_atom": 193, "magnetic_order": "none"}, "notes_on_the_results": {"notes": ["Holes, whose edge lies at the zone-boundary point k = (0.5, −0.5, 0): 2.81 mₑ at 16° from a, 6.67 at 10° from b and 69 at 2° from the normal to the ab plane, with a harmonic mean of 5.77. Their density-of-states mass, with all bands and valleys, is 5.75 mₑ. At the edge's own wavevector, the next band lies 0.06 eV lower. Among the states within 0.1 eV of the edge, that vertical distance falls to about 0.02 eV.", "The gap of these bands, 1.08 eV, is well under HSE06's with spin–orbit coupling, 1.82, so their edges may be other states than the real ones, or have other shapes.", "The remaining notes are on the crystal's structure and ground state.", "In our tests on crystals of molecules, so narrow a gap in r²SCAN+rVV10 was typically 25 to 40% narrower than HSE06's, which may itself be too narrow."], "on_the_method": {"known_error": "We have no test on crystals of molecules or on bands as narrow as its electrons' and holes', whose masses depend strongly on the functional, and whose real carriers often hop as small polarons."}}, "run_times": {"this_property": ["r²SCAN+rVV10 single point with band energies, 4 runs (50 atoms, 18 k-points): from 23 s (bands at 58 k-points) to 97 s (bands at 320 k-points) on 16 vCPUs, summing to 3.2 min.", "BoltzTraP2, band interpolation and Boltzmann transport (50 atoms, 4 bands, 315 irreducible k-points): 3 s on 4 vCPUs (AMD EPYC).", "Together these used 52 vCPU-minutes."]}}